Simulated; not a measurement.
{"step": "SiOCH3* → CH3O* + Si*", "face": "ZrSi₂(021)", "about": "Part of a network of reactions for the thermal atomic layer deposition of ZrSi2 on itself. The slab was cut from the crystal at rev-vdW-DF2's lattice (a = 3.698, b = 14.789, c = 3.674 Å), and is 8.9 Å thick, with its lowest 56% of atoms held and Si outermost. In rev-vdW-DF2 it had the lowest surface energy, by only 2.8%, of 36 endings of 9 low-index faces that aren't polar, each in its smallest cell, at chemical potentials midway between those of the film's equilibria with its two neighbouring solids. In rev-vdW-DF2's tests of this slab with Cl, CO and an adatom, a finer k-mesh than the energies' moved an energy of adsorption by up to 0.02 eV (1.3%), a wider cell (where the site was the same) by 0.03 eV (2.3%), and more held layers by 0.10 eV (7.1%), where the percentages are of those energies' mean size. By rev-vdW-DF2's static energies this ending would take up more Si even at the film's Si-poor limit, so a lone fragment here binds to a face that would probably be partly covered.", "method": "Plane-wave PAW DFT in our DFT code. rev-vdW-DF2 made the structures and vibrations, from starts that learned potentials proposed, and r²SCAN+rVV10, optB88-vdW and RPBE are single points on those structures. optB88-vdW is close kin to rev-vdW-DF2, so their agreement shows little, and RPBE has no dispersion, so it binds large fragments too weakly. A star marks what is adsorbed. Each fragment is alone in its cell on a clean face, where a film that grows is crowded and rough. Energies are electronic, with no zero-point energy unless they say so. The slab is Zr18Si36, with its lowest 30 atoms held, in a cell of 0.92 nm² by 27.5 Å, with a dipole correction. Its k-mesh is 2×2 shifted for structures and 3×3 for energies, which are extrapolated from a Gaussian smearing of 0.2 eV. Each energy had a search for lower electronic states. rev-vdW-DF2's also tested for a magnet, and the other methods have spin only where it found one. Wavenumbers are with the slab held still, so by the reduced mass the stretch of a bond to one of its atoms is too low, by up to about half where that atom is much the lighter. Reactants and products are each at their lowest found, and apart, from runs that aren't among those timed here. Atoms count as bonded within 1.22 times the sum of their covalent radii plus 0.1 Å, and hollows of different stacking aren't told apart.", "search": "The learned potential PET-MAD began 18 scans and 40 guesses with the bonds half made, and refined the lowest, which it also tried at 24 other places. Another learned potential climbed from 32 copies of the lowest tops. DFT tried 3 of the lowest paths, and a lower one may exist. Moves between sites and conformers are taken to be faster than the step. One calculator jumped between all these structures, which is the likely cause of any warning on its trajectory's energy.", "known_errors": ["Against 15 barriers of small molecules on Ru, Rh, Ir and NiAl, derived from measurements (three are those of functionals that match molecular beams, one of them RPBE), the mean absolute error was 0.41 eV (46% of the mean size) in rev-vdW-DF2, 0.50 (55%) in r²SCAN+rVV10, 0.35 (39%) in optB88-vdW and 0.16 (18%) in RPBE. On average rev-vdW-DF2 put the 7 from the gas 0.56 eV (77%) too low, the 5 splittings on the surface 0.29 eV (31%) too low and the 3 recombinations 0.28 eV (22%) too high. In rev-vdW-DF2, 29 differences between them of over 0.2 eV (0.87 on average) were 58% off, and 86% had the right sign. So rev-vdW-DF2 missed our pass mark (0.2 eV and 25%, with differences under 50% off and 85% right in sign). RPBE met it. Trends between faces are barely tested. No measured case had a halogen, a precursor or a large ligand, or was on Mo or a silicide.", "A random 162 steps were searched again on PET-MAD alone, about three times as hard and from another seed. In rev-vdW-DF2 its top was over 0.1 eV lower (about 14% of a typical barrier) in 24, and that much higher in 11. Only 10 of the lower ones were converged saddles that lead to the products, and those were at most 0.5 eV lower.", "As a test of the program alone, VASP made r²SCAN+rVV10 single points on the same structures for 1099 steps of smaller fragments without spin. Its barriers differed from our DFT code's by a mean 0.004 eV (0.6% of their mean size), and by at most 0.03."], "outcome": "The top is a saddle that was converged on DFT's forces, with a negative curvature along its mode. DFT relaxations from its two sides gave the structures before and after it. Those could stop at 0.05 eV/Å, so either may be a shelf and no true minimum.", "top_above_the_reactants_eV": {"rev-vdW-DF2": 1.05, "r²SCAN+rVV10": 1.28, "optB88-vdW": 0.98, "RPBE": 1.4, "range": "0.42 eV, 36% of their mean size (0.30 eV without RPBE)"}, "reaction_energy_eV": {"rev-vdW-DF2": -0.4, "r²SCAN+rVV10": -0.42, "optB88-vdW": -0.47, "RPBE": -0.14, "range": "0.33 eV, 92% of their mean size (0.07 eV without RPBE)", "signs": "agree"}, "rates": {"about": "By transition-state theory, at kT/h over the highest in free energy of the top and the two sides, with no tunnelling, diffusion or count of equivalent paths. Where two fragments meet, a constant is per site, and is to be multiplied by both coverages. The adsorbate's atoms vibrate harmonically on a rigid slab, with imaginary modes and those under 50 cm⁻¹ raised to that, which understates the entropy of what is loosely bound.", "°C": [200, 300, 400], "forward": {"rev-vdW-DF2_zero_point_change_to_the_top_eV": -0.03, "rev-vdW-DF2_prefactor_over_the_top_at_300_°C_per_s": "5.3e+11", "log10_rate_constant_per_s": {"rev-vdW-DF2": [0.8, 2.7, 4.1], "r²SCAN+rVV10": [-1.6, 0.8, 2.4], "optB88-vdW": [1.6, 3.3, 4.6], "RPBE": [-2.9, -0.3, 1.5], "range": [4.5, 3.6, 3.1], "range_without_RPBE": [3.2, 2.5, 2.2]}}, "backward": {"rev-vdW-DF2_zero_point_change_to_the_top_eV": -0.03, "rev-vdW-DF2_prefactor_over_the_top_at_300_°C_per_s": "1.3e+12", "log10_rate_constant_per_s": {"rev-vdW-DF2": [-3.1, -0.4, 1.4], "r²SCAN+rVV10": [-5.7, -2.6, -0.4], "optB88-vdW": [-3.1, -0.4, 1.5], "RPBE": [-4.0, -1.2, 0.8], "range": [2.6, 2.2, 1.9], "range_without_RPBE": [2.6, 2.2, 1.9]}}}, "in_rev-vdW-DF2": {"apart": {"SiOCH3*": "Si to 3 Si and 2 Zr", "CH3O*": "O to 1 Si and 1 Zr", "Si*": "Si to 2 Si and 2 Zr"}, "along_the_path": {"before": {"eV_against_the_top_on_the_structures_mesh": -0.49, "parting_O5–Si6_Å": 1.78, "bonded": "O to 1 Zr; Si to 2 Si and 2 Zr"}, "top": {"eV_against_the_top_on_the_structures_mesh": 0.0, "parting_O5–Si6_Å": 2.22, "bonded": "O to 1 Si and 1 Zr; Si to 2 Si and 2 Zr"}, "after": {"eV_against_the_top_on_the_structures_mesh": -0.49, "parting_O5–Si6_Å": 3.21, "bonded": "O to 1 Si and 1 Zr; Si to 2 Si and 2 Zr"}}, "at_the_top": {"bonds_to_the_slab_Å": {"O5–Si(s)": [2.14], "O5–Zr(s)": [2.37], "Si6–Si(s)": [2.31, 2.41], "Si6–Zr(s)": [2.99, 3.21]}, "own_bonds_Å": {"C1–H2": 1.1, "C1–H3": 1.1, "C1–H4": 1.1, "C1–O5": 1.45, "O5–Si6": 2.22}, "bader_charge_e": -0.48, "bader_charges_e": {"C1": 0.42, "H2": 0.02, "H3": 0.01, "H4": 0.03, "O5": -1.21, "Si6": 0.25}, "work_function_eV": {"clean": 4.95, "with_it": 4.47}, "d_band_centre_of_the_bonded_atoms_when_clean_eV": 1.29, "largest_move_of_a_slab_atom_Å": 0.15, "wavenumbers_cm-1": "280i 98 136 178 214 243 249 280 304 929 1108 1118 1392 1419 1430 2912 2984 3006", "structure_Å": "C1 0.00 0.00 2.10; H2 1.04 -0.15 2.43; H3 -0.46 -0.98 1.91; H4 -0.57 0.52 2.88; O5 -0.02 0.81 0.89; Si6 1.59 2.31 1.13; Zr(s) 1.00 0.56 -1.23; Si(s) -1.68 0.22 -0.33; Zr(s) 3.11 3.72 -1.32; Si(s) 0.37 3.40 -0.51; Si(s) 3.49 1.21 0.12"}}, "run_times": ["a search for a fragment's poses with the learned potential PET-MAD (60 atoms): 286 s on 16 vCPUs (Intel Xeon).", "a search for a step's saddles with the learned potential PET-MAD (60 atoms): 897 s on 16 vCPUs (Intel Xeon).", "rev-vdW-DF2 search for a saddle and its ends in our DFT code, with the learned potential PET-MAD choosing the steps (60 atoms): 478 s on 16 vCPUs (Intel Xeon).", "rev-vdW-DF2 relaxation of a slab in our DFT code (54 atoms): 18 s on 16 vCPUs (AMD EPYC).", "rev-vdW-DF2 single point on a slab in our DFT code, with a search for lower electronic states, 3 runs (54 to 60 atoms): 10 to 330 s each on 16 vCPUs (AMD EPYC, Intel Xeon).", "r²SCAN+rVV10 single point on a slab in our DFT code, with a search for lower electronic states, 2 runs (54 to 60 atoms): 109 to 227 s each on 16 vCPUs (Intel Xeon).", "optB88-vdW single point on a slab in our DFT code, with a search for lower electronic states, 2 runs (54 to 60 atoms): 36 to 75 s each on 16 vCPUs (Intel Xeon).", "RPBE single point on a slab in our DFT code, with a search for lower electronic states, 2 runs (54 to 60 atoms): 26 to 42 s each on 16 vCPUs (AMD EPYC, Intel Xeon).", "searches for saddles and their ends with a learned potential, and not DFT (60 atoms): 30 s on one shared H100.", "rev-vdW-DF2 force constants of an adsorbate by finite differences in our DFT code (60 atoms): 2,500 s on 16 vCPUs (Intel Xeon)."]}